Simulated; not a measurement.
{"property": "capture of carriers at a defect's level", "host": "crystalline InGaZnO₄, with Ga and Zn ordered in rows", "formula": "InGaZnO4", "space_group": "P2/m", "defect": "Ga on a site of Zn next to a vacancy of In", "symbol": "Ga_Zn–v_In", "level": "(+2/+1)", "lies_on": "site 1 of In's 2 kinds (6 O at a mean 2.19 Å in the crystal)", "series": ["Capture at the levels of Ga_Zn–v_In in crystalline InGaZnO₄, with Ga and Zn ordered in rows", "Capture at the (+2/+1) level of Ga_Zn in crystalline InGaZnO₄, with Ga and Zn ordered in rows, alone and with a neighbouring defect", "Capture at the (+2/+1) level of v_In in crystalline InGaZnO₄, with Ga and Zn ordered in rows, alone and with a neighbouring defect"], "method": "Every value is calculated by DFT, and not measured, in our plane-wave PAW DFT code. Each is under its method's name: the screened hybrid HSE06; DD-r²SCAN, which is r²SCAN with a share of 1/ε∞ = 0.247 of unscreened exact exchange; the middle-range hybrid HISS; or plain r²SCAN, whose gap is too narrow. The cell has 168 sites, on r²SCAN's lattice, with one mean-value k-point and smooth cutoffs centred on 510 eV (HSE06 and HISS) and 540 eV (DD-r²SCAN and r²SCAN). Each charge's start came from a search of many sites, shapes and spins in r²SCAN and HSE06, on an earlier build. HSE06 relaxed those starts. To find two states that a downhill path joins, one charge's structure is then given the other charge and relaxed. Each method relaxed both states at those spins, and followed each along the line through the minima, with closed shells kept unpolarised. Lower electronic states were searched for at both minima's structures, and not at the other points. The points take a looser SCF tolerance than the default, which moved a test's energy by under 0.2 meV. Where the carrier leaves its orbital on the defect, the difference of the two curves is extended as a straight line. Levels have Kumagai and Oba's correction (Phys. Rev. B 89, 195205), and count from that method's own band edges. The ions beyond the cell are added, as a second vibration that a point charge displaces, to the relaxation energies, Huang–Rhys factors, light, barriers and cross-sections. Cross-sections follow Alkauskas, Yan and Van de Walle (Phys. Rev. B 90, 075202), on each method's anharmonic curves. All take HSE06's electron–phonon coupling with the bands within 26 meV of the edge, uncorrected for the cell's charge, and a point charge's Sommerfeld factor at HSE06's harmonic mean mass. That analysis is by our own code. There is no spin–orbit coupling, dispersion term, vibrational entropy or narrowing of the gap by vibrations.", "lab_check": {"result": "This kind missed most of the marks that were set before it was compared with measurements. Only its levels passed. The figures are HSE06's, mostly for Si, Ge and GaN, and no gate oxide or silicon nitride was checked.", "levels": "Passed in HSE06 and DD-r²SCAN, and missed in the other two. 55 of 57 were found, and missed by 0.13 eV on average (10% of the gap), and by up to 0.67. DD-r²SCAN's missed by 0.13, HISS's by 0.18 and r²SCAN's by 0.28. Differences within a host missed by 0.14 eV, which is 90% of their mean size, though those over 0.2 eV had the right sign in 93% of pairs. The only three in oxides (Ga₂O₃ and ZnO) were all about 0.4 eV too shallow (34 to 71% of their depth). HSE06's gaps of GaN and AlN are 8% too narrow, and the other hybrids' 5 to 16% too wide. Oxides' gaps may be further off.", "relaxation_energies": "Missed. 20 were too large by 0.17 eV on average (53% of the measured mean), as an offset and not a factor, and the other hybrids' were larger still. In GaN about 0.07 eV of that comes from how the measured ones are defined. Changes within a host were good to 28%, and those over 0.1 eV had the right sign in 96% of pairs. Ten phonon energies were 37% too low, largely as they leave out the ions beyond the cell.", "light": "Missed. All 16 energies were too low, by 0.45 eV on average (17%; DD-r²SCAN's missed by 12% and HISS's by 11%) and by up to 1.3 in ZnO, though changes over 0.2 eV within a host all had the right sign. Ten widths in GaN were within 11% on average, but their order was unreliable.", "cross_sections": "Missed badly. 30 of 44 got a value. The 16 that release under three times their relaxation energy were off by a median factor of 10, and by up to 10⁵. The other 14 were off by a median factor of about 6,000, and by up to 10¹⁰ or more, nearly all too low, as were all 7 at attractive centres.", "barriers": "Missed. The cross-sections' own had a value for only 11, which missed by 0.02 eV on average, or as much as their size. Of the 16 classical barriers on the curves, 8 were under 0.1 eV, and the rest were 0.12 to 2.3 eV. So a high barrier or a small cross-section here doesn't show that the real capture is slow."}, "known_error": "A random sample, of 69 levels of 25 defects, was repeated in HSE06 in a cell about twice as large, at one k-point. In gaps over 2 eV the levels moved by 0.3% of the gap on average, the relaxation energies by 1.5% of their mean and the barriers by 5% of theirs. In narrower gaps those were 1.3%, 7% and 27%, the last mostly in a few cases. Cross-sections typically moved under twofold, but at worst by over 10⁵ (in Ge). By the later, fuller set of those repeats, about one in nine distances between the minima, and one in seven Huang–Rhys factors, moved by 10% or more. Searching 26 crossings in all coordinates changed their barriers by about 20% of their mean, and lowered 5 by over 0.1 eV. In a small cell, VASP's HSE06 repeated 172 sums of the two relaxation energies to 0.3% of their mean in the wider gaps, and to 0.5% in the narrower. In one more it ended in another electronic state, and was 55% higher. A barrier that rests on an extended curve is rough. Searching 61 defects again, with three times the random moves, found a lower state at 7 of their 183 stable charges (4%).", "definitions": "Q is the mass-weighted distance along the straight line from the higher charge's minimum (x = 0) to the lower's (x = 1). A charge's relaxation energy is its energy at the other's structure above its own minimum. Its phonon energy is from the cell's curvature along Q about that minimum, and its Huang–Rhys factor counts the phonons in its relaxation. A barrier on the curves is the least classical energy at which the two states meet, with the carrier at its band's edge. Tunnelling or a crossing off the line can make a real activation energy far lower, and a repulsive centre's field adds to it. Marcus's is (released − λ)²/4λ, for the mean relaxation energy λ, where the two are within twofold. A capture is inverted if it releases more than the final charge's relaxation energy. Light's energies are vertical ones, between the level and that band's edge. They're given where they lie in the gap and both charges keep the carrier on the defect, and don't show that it glows. A width is at half height, for a Gaussian. It takes one vibration along the line for all those in the cell, and so is narrower than they would give wherever soft and stiff ones both take part. A cross-section is for direct capture by many phonons alone, into one final structure, and is the coefficient over √(3kT/m), with the density-of-states mass. It leaves out capture through excited or hydrogen-like states, other vibrations, Auger capture and light, so a real one can be far larger. The carrier is taken to be in its band, though many oxides trap holes by themselves. A host's atom between the sites, with an empty site beside it, has sometimes just swung aside by about 1 Å, with its bonds whole. A small v is a vacancy.", "notes_with_values_in_HSE06_unless_they_name_another_method": ["Some of these results are doubtful; see the notes after them."], "band_gap_eV": {"HSE06": 3.02, "DD-r²SCAN": 4.08, "HISS": 4.04, "r²SCAN": 1.79}, "level_above_valence_band_eV": {"HSE06": 0.6, "DD-r²SCAN": 1.28, "HISS": 1.18, "r²SCAN": -0.13}, "distance_between_the_minima_u½Å": {"HSE06": 2.91, "DD-r²SCAN": 3.01, "HISS": 3.09, "r²SCAN": 1.62}, "longest_move_of_an_atom_Å": {"HSE06": 0.19, "DD-r²SCAN": 0.2, "HISS": 0.21, "r²SCAN": 0.11}, "part_of_each_relaxation_energy_from_ions_beyond_the_cell_eV": 0.26, "states": [{"charge": 2, "net_spin_μB": 2, "structure_in_HSE06": "One O lies between the sites, with 1 O at 1.30 Å and 1 In at 2.17 Å. One Ga lies on a 5-fold site of Zn, with 4 O at 1.83 to 1.92 Å. A 6-fold site of In is empty, 1.51 Å from the O and 3.45 Å from the Ga. A 4-fold site of O is empty, 1.73 Å from the O and 3.80 Å from the Ga. The two empty sites are 2.17 Å apart. Those two atoms are 4.61 Å apart. Of the host's other atoms, these have drawn together: O–In from 3.38 to 2.38 Å. Of the host's other atoms, these have drawn apart: In–O from 2.17 to 2.84 Å.", "relaxation_is_a_rough_one_from_an_extended_curve_in": "HSE06 and r²SCAN", "relaxation_energy_eV": {"HSE06": 1.01, "DD-r²SCAN": 1.16, "HISS": 1.26, "r²SCAN": 0.5}, "phonon_energy_meV": {"HSE06": 27, "DD-r²SCAN": 28, "HISS": 29, "r²SCAN": 23}, "Huang_Rhys_factor": {"HSE06": 31.0, "DD-r²SCAN": 36.0, "HISS": 39.0, "r²SCAN": 14.0}}, {"charge": 1, "net_spin_μB": 1, "structure_in_HSE06": "One O lies between the sites, with 1 O at 1.30 Å and 1 In at 2.18 Å. One Ga lies on a 5-fold site of Zn, with 4 O at 1.81 to 1.92 Å. A 6-fold site of In is empty, 1.51 Å from the O and 3.47 Å from the Ga. A 4-fold site of O is empty, 1.73 Å from the O and 3.81 Å from the Ga. The two empty sites are 2.17 Å apart. Those two atoms are 4.63 Å apart. Of the host's other atoms, these have drawn together: O–In from 3.38 to 2.38 Å. Of the host's other atoms, these have drawn apart: In–O from 2.17 to 2.82 Å.", "relaxation_energy_eV": {"HSE06": 1.2, "DD-r²SCAN": 1.28, "HISS": 1.36, "r²SCAN": 0.58}, "phonon_energy_meV": {"HSE06": 33, "DD-r²SCAN": 33, "HISS": 33, "r²SCAN": 32}, "Huang_Rhys_factor": {"HSE06": 32.0, "DD-r²SCAN": 35.0, "HISS": 37.0, "r²SCAN": 13.0}}], "electron_capture": {"reaction": "Ga_Zn–v_In(+2) + e⁻ → Ga_Zn–v_In(+1)", "centre": "attractive", "energy_released_eV": {"HSE06": 2.42, "DD-r²SCAN": 2.81, "HISS": 2.86, "r²SCAN": 1.93}, "barrier_rests_on_an_extended_curve_in": "HSE06, DD-r²SCAN and r²SCAN", "Marcus's_barrier_eV": {"HSE06": 0.39, "DD-r²SCAN": 0.51, "HISS": 0.46, "r²SCAN": 0.89}, "emitted_light_eV": {"HSE06": 1.22, "DD-r²SCAN": 1.52, "HISS": 1.5, "r²SCAN": 1.35}, "its_width_at_0_K_eV": {"HSE06": 0.5, "DD-r²SCAN": 0.52, "HISS": 0.53, "r²SCAN": 0.42}, "absorbed_light_that_frees_the_carrier_eV": {"DD-r²SCAN": 3.97}, "doubts_on_the_cross_section": "An attractive centre often captures much faster through its hydrogen-like states.", "direct_multiphonon_cross_section_at_300_K_cm²": {"HSE06": 7.1e-18, "DD-r²SCAN": 2.4e-19, "HISS": 5.5e-19, "r²SCAN": 6.6e-20}, "its_range_among_the_hybrids_in_decades": 1.5, "in_HSE06": {"coupling_eV_per_u½Å": 0.045, "coupling_taken_at": "Ga_Zn–v_In(+2)", "Sommerfeld_factor_at_300_K": 14.0, "coefficient_at_300_K_cm³_per_s": 1.7e-10, "cross_section_cm²": {"150 K": 9.2e-19, "450 K": 3.7e-17}, "its_activation_energy_near_300_K_eV": 0.1}}, "hole_capture": {"reaction": "Ga_Zn–v_In(+1) + h⁺ → Ga_Zn–v_In(+2)", "centre": "repulsive", "energy_released_eV": {"HSE06": 0.6, "DD-r²SCAN": 1.28, "HISS": 1.18, "r²SCAN": -0.13}, "barrier_rests_on_an_extended_curve_in": "HSE06, DD-r²SCAN and r²SCAN", "barrier_on_the_curves_eV": {"HSE06": 0.05, "DD-r²SCAN": 0.0, "HISS": 0.0}, "Marcus's_barrier_eV": {"HSE06": 0.06, "DD-r²SCAN": 0.0, "HISS": 0.0, "r²SCAN": 0.21}, "emitted_light_eV": {"DD-r²SCAN": 0.11}, "absorbed_light_that_frees_the_carrier_eV": {"HSE06": 1.8, "DD-r²SCAN": 2.56, "HISS": 2.54, "r²SCAN": 0.44}, "direct_multiphonon_cross_section_at_300_K_cm²": {"HSE06": 6.9e-19, "DD-r²SCAN": 4.5e-18, "HISS": 4.4e-18, "r²SCAN": 2.3e-22}, "its_range_among_the_hybrids_in_decades": 0.8, "in_HSE06": {"coupling_eV_per_u½Å": 0.016, "coupling_taken_at": "Ga_Zn–v_In(+2)", "Sommerfeld_factor_at_300_K": 0.00055, "coefficient_at_300_K_cm³_per_s": 5.6e-12, "cross_section_cm²": {"150 K": 4.4e-20, "450 K": 2.5e-18}, "its_activation_energy_near_300_K_eV": 0.09}}, "agreement_between_methods": {"the_level_lies": {"in the gap's lower half": "HSE06, DD-r²SCAN and HISS", "outside the gap": "r²SCAN"}, "the_lower_barrier_on_the_curves_is": {"the hole's": "HSE06, DD-r²SCAN, HISS and r²SCAN"}, "the_electron's_capture_is": {"inverted": "HSE06, DD-r²SCAN, HISS and r²SCAN"}, "the_hole's_capture_is": {"not inverted": "HSE06, HISS and r²SCAN", "inverted": "DD-r²SCAN"}, "range_of_λ_among_the_hybrids_as_percent_of_its_mean": 17}, "atoms_in_HSE06": {"orbital_that_takes_the_carrier": "By Löwdin's projections at x = 0.5 and one k-point, which can make like atoms differ, it has 79% on O7 (mostly p), and 5% on the half of the atoms that is furthest from the defect.", "bonds_and_near_distances_that_change_most_Å_from_+2_to_+1": ["Zn2–O13 2.226 → 2.461", "In4–O7 2.213 → 2.045", "In3–O7 2.210 → 2.043", "Zn2–O7 2.015 → 1.881", "O3–O2 4.373 → 4.492", "O3–O9 3.734 → 3.850", "O7–O2 3.130 → 3.221", "O11–Zn4 2.289 → 2.212", "Zn3–O14 2.307 → 2.366"], "columns": "atom | place at x = 0, in Å from the defect's middle | move to x = 1, in Å | moments at x = 0 and 1, in μB | Bader charges likewise", "nearest_atoms": ["O1 | -0.11 1.21 -1.25 | 0.00 0.00 -0.01 | 0.50 0.50 | -0.32 -0.32", "Ga1 | 0.61 -1.98 2.00 | 0.00 -0.01 0.01 | 0.00 0.00 | 1.99 1.99", "O2 | 0.90 1.62 -1.95 | -0.01 0.04 -0.01 | 0.41 0.41 | -0.42 -0.42", "O3 | 0.59 -2.19 0.18 | -0.02 -0.07 0.04 | 0.01 0.00 | -1.30 -1.31", "O4 | 0.66 -0.14 2.29 | 0.00 0.00 -0.01 | 0.00 0.00 | -1.33 -1.33", "O5 | 2.22 -2.87 2.46 | 0.01 0.00 0.04 | 0.00 0.00 | -1.34 -1.34", "O6 | -1.03 -2.90 2.35 | -0.01 0.00 0.03 | 0.00 0.00 | -1.34 -1.34", "In1 | -1.14 2.98 -0.54 | 0.00 0.00 0.00 | 0.01 0.01 | 1.96 1.95", "Zn1 | -1.01 0.85 2.35 | 0.01 -0.01 0.01 | 0.00 0.00 | 1.32 1.32", "In2 | -2.82 -0.19 -1.10 | -0.01 0.00 0.01 | 0.00 0.00 | 1.94 1.94", "O7 | 2.43 -1.12 -1.98 | 0.05 -0.03 0.05 | 0.87 0.00 | -0.73 -1.28", "O8 | 0.67 -1.90 4.39 | 0.00 0.01 0.01 | 0.00 0.00 | -1.33 -1.34", "O9 | 2.48 1.03 0.29 | 0.03 0.03 0.03 | 0.01 0.00 | -1.30 -1.31", "O10 | -1.00 2.69 1.81 | 0.00 -0.01 0.00 | 0.00 0.00 | -1.33 -1.33", "In3 | 2.22 -2.98 -0.82 | 0.01 0.09 -0.08 | 0.01 0.00 | 1.99 1.99", "In4 | 3.92 -0.03 -0.77 | -0.08 -0.05 -0.09 | 0.01 0.00 | 1.99 1.99", "Zn2 | 2.19 -1.02 -3.98 | 0.02 -0.02 0.19 | 0.02 0.00 | 1.37 1.36", "O11 | 3.92 -0.03 -4.14 | 0.03 0.02 -0.04 | 0.02 0.00 | -1.33 -1.34", "O12 | 2.17 -2.98 -4.26 | 0.00 -0.02 -0.03 | 0.01 0.00 | -1.33 -1.33", "O13 | 2.13 -1.07 -6.20 | 0.01 -0.01 -0.04 | 0.00 0.00 | -1.34 -1.35", "Zn3 | 5.60 0.88 2.15 | -0.02 -0.01 -0.04 | 0.00 0.00 | 1.36 1.36", "O14 | 5.67 0.92 4.46 | 0.00 0.00 0.01 | 0.00 0.00 | -1.34 -1.34", "Zn4 | 3.87 -0.06 -6.43 | 0.00 0.00 0.03 | 0.00 0.00 | 1.36 1.36"]}, "curves_in_HSE06": {"columns": "x | Q in u½Å | the cell's energy in eV above its own minimum, of Ga_Zn–v_In(+2) | of Ga_Zn–v_In(+1). Brackets mark a point that the curve leaves out, as one charge's electrons are changing their state there or before it, and a dash one that wasn't obtained.", "points": ["-1.85 | -5.38 | 2.624 | –", "-1.36 | -3.97 | 1.406 | –", "-0.89 | -2.59 | 0.598 | (2.727)", "-0.43 | -1.24 | 0.138 | 1.789", "0.00 | 0.00 | 0.000 | 0.935", "0.25 | 0.73 | 0.048 | 0.544", "0.50 | 1.46 | 0.191 | 0.250", "0.75 | 2.18 | 0.422 | 0.065", "1.00 | 2.91 | (0.702) | 0.000", "1.37 | 3.99 | (1.023) | 0.155", "1.72 | 5.01 | – | 0.620", "2.07 | 6.01 | – | 1.421", "2.41 | 7.01 | – | 2.625"]}, "host_crystal": {"primitive_cell_Å": ["6.6346 0.0248 0.0275", "-1.6479 2.8543 0.0000", "1.6985 0.9806 8.6074"], "supercell_matrix": [[-2, -3, 1], [0, 3, -1], [-1, -3, -1]], "nearest_image_Å": 13.2, "means_over_directions_in_r²SCAN": {"optical_permittivity": 4.05, "static_permittivity": 11.9, "mean_longitudinal_optical_phonon_meV": 70}, "masses_of_one_band_and_valley_in_HSE06": {"electron": {"density_of_states": 0.25, "harmonic_mean": 0.25}, "hole": {"density_of_states": 2.1, "harmonic_mean": 1.7}}}, "notes_on_the_results": {"notes_with_values_in_HSE06_unless_they_name_another_method": ["The search for starts, in HSE06 or r²SCAN, met a state well under its own lowest Ga_Zn–v_In(+2), at this charge or another, in which the host had rearranged further or another defect had formed. That state wasn't taken as a start.", "In r²SCAN the level lies outside the gap, so one of the two charges would give up its carrier to a band."]}, "run_times": ["HSE06 relaxation and search for lower electronic states in our DFT code, 3 runs (167 atoms): 30 to 37 s each on one H100.", "HSE06 in our DFT code: both charges' relaxations, the points of both curves, and the searches for lower electronic states (167 atoms): 288 s on one H100.", "HSE06 relaxation of the perfect supercell, and band edges in the primitive cell, in our DFT code (168 atoms): 20 s on one H200.", "HSE06 electron–phonon couplings with the band edges in our DFT code (167 atoms): 221 s on one H100.", "DD-r²SCAN in our DFT code: both charges' relaxations, the points of both curves, and the searches for lower electronic states (167 atoms): 394 s on one H100.", "DD-r²SCAN relaxation of the perfect supercell, and band edges in the primitive cell, in our DFT code (168 atoms): 27 s on one H200.", "HISS in our DFT code: both charges' relaxations, the points of both curves, and the searches for lower electronic states (167 atoms): 439 s on one H100.", "HISS relaxation of the perfect supercell, and band edges in the primitive cell, in our DFT code (168 atoms): 41 s on one H200.", "r²SCAN in our DFT code: both charges' relaxations, the points of both curves, and the searches for lower electronic states (167 atoms): 1,670 s on 32 vCPUs (AMD EPYC 9755).", "r²SCAN relaxation of the perfect supercell, and band edges in the primitive cell, in our DFT code (168 atoms): 18 s on 32 vCPUs (AMD EPYC)."]}